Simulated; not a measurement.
{"material": "amorphous Hf₈₂Si₁₃Zr₅ oxynitride with 44% N", "family": "amorphous high-κ oxides", "design": {"base": "Hf", "second": "Zr", "second_percent": 5, "third": "Si", "third_percent": 13, "fourth": null, "fourth_percent": 0, "nitrogen": 44}, "nominal_atomic_percent": {"Hf": 31.07, "N": 27.33, "O": 34.78, "Si": 4.93, "Zr": 1.89}, "method": "One cell of this glass, which learned potentials quenched from the melt and DFT then relaxed. One cell's values scatter about the glass's. Springs kept the hot anions from pairing. So fast a quench leaves more disorder than a real glass has, and the composition may really crystallise or unmix. VASP then calculated the cells in r²SCAN+rVV10 at one k-point, without spin. A cell counts as relaxed if no force is over 0.15 eV/Å. A learned potential proposes how the ions follow a strain or a field, and directions in which it slides are pinned. That can leave one cell's modulus a fifth too high. The moduli are Voigt's averages, an upper bound. Neighbours are counted within 1.32 times the cation's usual distance to its three nearest anions, and their means are over the cations. The mean bond length averages each kind of bond's median. The formation energy is from the elements' crystals and molecules, whose runs had their own cutoff and k-meshes, with no correction. The electrons' responses are plain r²SCAN's. The spectrum is of independent electrons on a finer mesh, with the empty bands raised by HSE06's shift. Tauc's line is fitted where α is 30,000 to 200,000 per cm, and no gap is given where it ends well below the cells' lowest transitions. The index is at 633 nm, from ε∞ in a finite field, with that spectrum's dispersion.", "check_against_measurements": {"summary": "Against measurements on dense films and bulk glasses of oxides and oxynitrides, this method's mean error, and its root-mean-square error in a change, were: density 1% low and 5% (45 cases); Young's modulus 18% low and 21% (29 cases); index 1% high and 3% (34 cases); dielectric constant κ 3% low and 37% (76 cases); Tauc gap 13% low and 23% (31 cases, and 1 with no value). Over amorphous materials of all sorts, they were 1% high and 2% for 50 bond lengths, and 1% high and 13% for 53 coordination numbers. No formation energy or thermal conductivity was compared.", "properties": {"density": {"bar": "met", "least_change_taken_as_resolved": "12%"}, "Young's modulus": {"bar": "missed, with an error in a change of 21% (23% among films), against a bar of 11% and 64% for predicting no change", "least_change_taken_as_resolved": "26%"}, "refractive index": {"bar": "missed, with an error in a change of 4.1% among films, against a bar of 3.5% and 19% for predicting no change", "least_change_taken_as_resolved": "7%"}, "dielectric constant κ": {"bar": "missed, with an error in a change of 37% (45% among films), against a bar of 15% and 90% for predicting no change", "least_change_taken_as_resolved": "57%"}, "Tauc gap": {"bar": "missed, with an error in a change of 23%, against a bar of 9% and 39% for predicting no change", "least_change_taken_as_resolved": "26%"}, "mean bond length": {"bar": "missed, with an error in a change of 2.7% among films, against a bar of 2% and 22% for predicting no change", "least_change_taken_as_resolved": "4%"}, "mean coordination number": {"bar": "missed, with an error in a change of 13% (15% among films), against a bar of 10% and 69% for predicting no change", "least_change_taken_as_resolved": "17%"}}}, "atoms_in_the_cell": {"Hf": 32, "N": 28, "O": 36, "Si": 5, "Zr": 2}, "density_g_per_cm3": 8.95, "youngs_modulus_gpa": 130.19, "mean_coordination": 5.769, "mean_bond_length_angstrom": 2.099, "formation_energy_ev_per_atom": -2.692, "static_dielectric_constant": 22.03, "refractive_index": 2.359, "tauc_gap_ev": 3.486, "bulk_modulus_gpa": 116.659, "shear_modulus_gpa": 49.54, "electronic_dielectric_constant": 5.268, "hse06_gap_between_levels_at_gamma_ev": 3.583, "failures": [], "structure_from_the_learned_potential": {"cubic_cell_side_angstrom": 10.931, "positions_angstrom": {"Hf": [[0.081, 8.751, 5.063], [0.013, 3.717, 10.013], [10.567, 0.487, 2.424], [5.259, 6.954, 10.52], [7.624, 6.668, 7.161], [3.497, 6.549, 2.359], [9.097, 6.736, 10.229], [10.905, 3.457, 4.721], [5.638, 9.716, 1.079], [6.955, 2.639, 5.394], [8.207, 4.81, 1.839], [10.447, 9.325, 8.5], [7.001, 4.304, 9.582], [4.414, 8.003, 6.178], [4.884, 4.542, 7.361], [3.492, 4.079, 10.298], [9.152, 6.151, 4.52], [9.158, 8.729, 2.36], [4.456, 1.626, 8.404], [0.289, 6.159, 2.086], [10.909, 6.25, 7.305], [6.829, 10.592, 4.426], [2.248, 5.767, 5.11], [9.082, 3.652, 7.474], [6.334, 7.581, 3.35], [1.73, 0.783, 10.637], [7.107, 9.65, 8.289], [1.838, 7.009, 10.323], [9.302, 0.453, 6.313], [3.924, 1.704, 1.908], [1.491, 2.612, 7.509], [3.776, 2.123, 5.169]], "N": [[9.507, 7.404, 6.31], [0.658, 1.917, 9.222], [3.27, 3.439, 8.291], [5.617, 2.58, 9.856], [2.687, 1.069, 6.54], [1.58, 5.03, 10.509], [5.222, 5.224, 9.283], [5.121, 7.822, 1.587], [8.11, 6.716, 2.656], [2.053, 7.75, 1.337], [7.0, 4.499, 7.336], [7.132, 9.439, 2.643], [0.192, 4.278, 7.95], [1.438, 10.528, 1.981], [2.826, 1.342, 3.574], [2.892, 2.356, 0.356], [3.518, 10.131, 0.248], [6.054, 7.961, 7.481], [5.578, 1.229, 4.546], [9.874, 10.044, 3.935], [1.912, 5.427, 3.084], [1.904, 9.815, 4.796], [8.904, 5.547, 8.597], [9.023, 10.756, 8.371], [6.004, 9.014, 10.152], [3.54, 7.581, 9.511], [10.569, 7.431, 3.522], [0.366, 10.128, 6.84]], "O": [[3.848, 6.032, 6.547], [5.391, 5.746, 3.02], [0.288, 10.233, 10.036], [2.979, 0.404, 9.063], [1.425, 7.278, 6.275], [8.981, 4.092, 5.421], [2.055, 3.643, 5.487], [7.107, 3.83, 3.473], [5.288, 2.484, 6.806], [4.623, 3.415, 2.448], [3.608, 7.195, 4.346], [4.036, 5.594, 0.646], [0.218, 7.369, 9.075], [8.041, 1.958, 6.991], [5.614, 8.897, 4.821], [3.2, 9.373, 7.118], [0.176, 5.419, 5.341], [9.804, 5.008, 0.514], [3.66, 9.771, 2.749], [8.549, 8.211, 8.948], [9.408, 10.402, 1.126], [7.563, 0.751, 10.574], [10.167, 7.626, 0.798], [7.323, 5.934, 0.029], [10.627, 2.161, 6.29], [8.244, 1.213, 4.615], [8.983, 2.917, 9.462], [7.202, 6.521, 5.157], [7.644, 10.122, 6.239], [9.902, 4.74, 3.058], [10.79, 1.725, 0.661], [7.315, 3.267, 0.709], [4.973, 4.004, 4.978], [5.485, 10.825, 8.185], [10.847, 2.168, 3.341], [5.728, 0.996, 1.283]], "Si": [[5.525, 4.236, 3.469], [2.433, 10.661, 3.476], [2.614, 9.36, 1.441], [6.553, 1.887, 0.151], [2.06, 10.418, 6.395]], "Zr": [[4.072, 9.531, 9.201], [9.526, 0.828, 10.184]]}}, "structure_relaxed_by_dft": {"cubic_cell_side_angstrom": 10.912, "positions_angstrom": {"Hf": [[0.112, 8.718, 5.038], [0.009, 3.7, 10.039], [10.537, 0.495, 2.399], [5.242, 6.937, 10.499], [7.611, 6.685, 7.164], [3.522, 6.469, 2.321], [9.095, 6.727, 10.195], [10.909, 3.464, 4.68], [5.657, 9.712, 1.09], [6.943, 2.65, 5.403], [8.156, 4.83, 1.845], [10.431, 9.309, 8.455], [6.983, 4.3, 9.578], [4.383, 7.987, 6.163], [4.881, 4.55, 7.325], [3.46, 4.064, 10.277], [9.135, 6.126, 4.53], [9.159, 8.703, 2.36], [4.444, 1.621, 8.358], [0.293, 6.12, 2.082], [0.022, 6.227, 7.293], [6.798, 10.573, 4.421], [2.271, 5.733, 5.09], [9.066, 3.616, 7.474], [6.279, 7.561, 3.368], [1.726, 0.764, 10.606], [7.103, 9.655, 8.271], [1.779, 7.057, 10.336], [9.306, 0.449, 6.246], [3.856, 1.654, 1.926], [1.477, 2.596, 7.501], [3.76, 2.165, 5.132]], "N": [[9.518, 7.387, 6.312], [0.637, 1.898, 9.199], [3.263, 3.45, 8.266], [5.57, 2.584, 9.841], [2.72, 1.077, 6.523], [1.563, 5.07, 10.511], [5.235, 5.218, 9.245], [5.08, 7.838, 1.597], [8.1, 6.728, 2.674], [2.09, 7.731, 1.393], [7.017, 4.46, 7.314], [7.131, 9.4, 2.655], [0.193, 4.256, 7.964], [1.44, 10.497, 1.993], [2.705, 1.389, 3.604], [2.845, 2.363, 0.379], [3.484, 10.126, 0.22], [6.005, 7.947, 7.465], [5.548, 1.248, 4.527], [9.853, 10.036, 3.946], [1.919, 5.372, 3.077], [1.973, 9.749, 4.793], [8.903, 5.522, 8.585], [9.012, 10.735, 8.349], [5.966, 8.992, 10.14], [3.496, 7.563, 9.515], [10.561, 7.408, 3.517], [0.379, 10.129, 6.811]], "O": [[3.817, 6.031, 6.552], [5.512, 5.673, 2.849], [0.305, 10.182, 10.002], [2.966, 0.424, 9.026], [1.471, 7.27, 6.257], [9.0, 4.106, 5.433], [2.07, 3.656, 5.479], [7.12, 3.78, 3.476], [5.276, 2.505, 6.777], [4.546, 3.352, 2.54], [3.768, 7.071, 4.29], [4.092, 5.529, 0.636], [0.19, 7.366, 9.05], [8.044, 1.928, 6.978], [5.585, 8.91, 4.828], [3.195, 9.365, 7.131], [0.197, 5.412, 5.336], [9.78, 4.994, 0.524], [3.726, 9.923, 2.712], [8.496, 8.181, 8.911], [9.385, 10.373, 1.117], [7.515, 0.738, 10.559], [10.206, 7.602, 0.781], [7.321, 5.935, 0.031], [10.626, 2.154, 6.25], [8.196, 1.203, 4.619], [8.966, 2.893, 9.464], [7.181, 6.519, 5.166], [7.642, 10.091, 6.24], [9.879, 4.752, 3.06], [10.758, 1.714, 0.644], [7.279, 3.269, 0.708], [4.998, 4.065, 4.977], [5.474, 10.811, 8.179], [10.597, 2.189, 3.318], [5.691, 1.013, 1.303]], "Si": [[5.54, 4.21, 3.449], [2.414, 10.67, 3.49], [2.643, 9.349, 1.453], [6.508, 1.89, 0.155], [2.078, 10.408, 6.383]], "Zr": [[4.054, 9.516, 9.178], [9.484, 0.823, 10.158]]}}, "run_times": ["melt and quench on the learned potential PET-MAD-S 1.6 (with VASP's single points, to correct its pressure), 6 runs (100 to 103 atoms): 6,491 to 9,574 s each on 4 vCPUs (AMD EPYC).", "r²SCAN+rVV10 relaxation in VASP, 6 runs (100 to 103 atoms): 356 to 717 s each on 16 vCPUs (AMD EPYC, Intel Xeon).", "r²SCAN response to a field in VASP, 4 runs (100 to 103 atoms): 1,825 to 2,668 s each on 16 vCPUs (AMD EPYC).", "r²SCAN+rVV10 force constants in VASP, 4 runs (100 to 103 atoms): 547 to 1,651 s each on 16 vCPUs (AMD EPYC).", "r²SCAN+rVV10 elastic constants in VASP, 6 runs (100 to 103 atoms): 849 to 1,396 s each on 16 vCPUs (AMD EPYC, Intel Xeon).", "HSE06 levels in VASP, 4 runs (100 to 103 atoms): 181 to 431 s each on 16 vCPUs (AMD EPYC, Intel Xeon).", "r²SCAN optical spectrum in VASP, 4 runs (100 to 103 atoms): 754 to 1,279 s each on 16 vCPUs (AMD EPYC)."]}